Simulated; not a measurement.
{"formula": "Sr4Se3S", "space_group": "P4/mmm", "property": "doping limits", "method": {"name": "r²SCAN+rVV10 supercells of the charged native defects, at one k-point, corrected for their size, and set against HSE06's band edges", "program": "VASP 6.6.1, with our DFT code for the band edges and the permittivity, and pydefect 0.10.1 for the correction", "known_error": "Where two crystals' limits differed by 0.75 eV or more, the one with the lower value had reached the higher measured carrier density in 26 of 26 p-type pairs, mostly against three oxides, and 36 of 47 n-type ones, and in wide gaps the limits can be too hopeful by 0.7 eV or more."}, "notes": ["The limits are from vacancies of Sr, Se and S; interstitial Sr, Se and S; the antisites S on Sr, Se on Sr, Sr on S and Sr on Se. Net charges are in brackets, with any spin. With its electrons paired, each is taken at its usual charges, or, if it has none, at growing charges of both signs, up to one that is too great for it, and beyond 4 only as far as its ions' full charges lead. Unpaired electrons are tried where one of those states has a level for them. A listed state needn't be the defect's stable one anywhere in the gap, and at a high charge may include carriers that the host traps beside it. The supercell has 48 atoms, and its images lie 9.8 Å apart. There, at one mean-value k-point, away from Γ, VASP relaxed 110 defect structures with PBEsol, and then, with r²SCAN+rVV10, each defect's best at each charge that it held. A relaxation stops, often at its first step in the second functional, once it is predicted to gain under 4 meV more in the first or 8 meV in the second, and that gain is counted. One that runs out of steps may have up to 50 meV left. The size correction (after Kumagai and Oba) uses a static permittivity of 10.3 to 10.5 by axis.", "A limit is the Fermi level at which the first of these native defects costs nothing, and says nothing of whether a dopant dissolves or is shallow.", "The remaining notes are on the crystal's structure and ground state.", "The gap in r²SCAN+rVV10 is typically 20 to 30% too narrow, by our tests."], "caution": "Some of these results are doubtful; see the notes after them.", "values": {"host_band_gap_eV": 3.1, "p_type_limit_above_valence_band_eV": -0.48, "n_type_limit_below_conduction_band_eV": -1.41, "growth_for_these_limits": "the best for each doping"}, "structure": {"cell": {"a": 4.377, "c": 12.371}, "sites": [["Sr", "1a", 0, 0, 0], ["Sr", "1b", 0, 0, 0.5], ["Sr", "2h", 0.5, 0.5, 0.2549], ["Se", "1c", 0.5, 0.5, 0], ["Se", "2g", 0, 0, 0.2516], ["S", "1d", 0.5, 0.5, 0.5]], "relaxed_in": "r²SCAN+rVV10", "starting_structure": "a calculated one from the Open Quantum Materials Database"}, "ground_state": {"method": "r²SCAN+rVV10", "program": "our DFT code", "energy_above_hull_meV_per_atom": 8, "magnetic_order": "none"}, "notes_on_the_results": {"notes": ["Aligned by the mean electrostatic potential, HSE06's valence-band top lies 0.33 eV below r²SCAN+rVV10's, and its conduction-band bottom 0.19 eV above r²SCAN+rVV10's, whose gap is 2.58 eV with the supercell's settings. The chemical potentials are bounded by the crystal's competing phases, calculated in our DFT code with r²SCAN+rVV10 at 0 K. Any lower form of its own formula is ignored. These energies put the crystal 8 meV per atom above its competing phases of other formulas, which is within the functional's error, so it is taken as level with them, which narrows the chemical potentials' range or fixes them.", "p-type limit: −0.48 eV, counted from the valence-band top into the gap, and so inside the band. Only with the Fermi level there would Se on Sr (2+) and the S vacancy (2+) cost nothing. In a gap this wide, the error in that edge leaves it open whether p-type doping is hindered. This is with chemical potentials, counted from the elements at 0 K, of −4.55 eV for Sr, −0.23 eV for Se and −0.43 eV for S, in equilibrium with solid SrS from the Materials Project and solid SrSe from the Materials Project.", "In that growth, with the Fermi level at the valence-band top, the formation energies, in the order in which the donors would pin it, are 0.97 eV for Se on Sr (2+), 0.97 eV for the S vacancy (2+), 1.08 eV for the Se vacancy (2+), 2.18 eV for S on Sr (2+), 5.33 eV for Sr on S (4+), 5.65 eV for Sr on Se (4+), 3.31 eV for interstitial Sr (2+), 1.68 eV for Se on Sr (+, spin 1/2), 5.76 eV for Sr on S (3+, spin 1/2), 5.99 eV for Sr on Se (3+, spin 1/2), 2.32 eV for the S vacancy (+, spin 1/2), 2.40 eV for S on Sr (+, spin 1/2), 2.41 eV for the Se vacancy (+, spin 1/2), 7.44 eV for Sr on S (2+), 7.63 eV for Sr on Se (2+), 6.01 eV for interstitial Sr (+, spin 1/2), 10.05 eV for Sr on S (+, spin 1/2) and 10.13 eV for Sr on Se (+, spin 1/2). Se on Sr (2+) has 6 Se at 2.73 to 2.78 Å, where Sr had 6 Se at 3.10 Å.", "n-type limit: −1.41 eV, counted from the conduction-band bottom into the gap, and so inside the band. Only with the Fermi level there would the Sr vacancy (2−) cost nothing. This is with chemical potentials, counted from the elements at 0 K, of 0.00 eV for Sr, −4.78 eV for Se and −4.98 eV for S, in equilibrium with elemental Sr, solid SrS from the Materials Project and solid SrSe from the Materials Project.", "In that growth, with the Fermi level at the conduction-band bottom, the formation energies, in the order in which the acceptors would pin it, are 2.83 eV for the Sr vacancy (2−), 9.45 eV for Se on Sr (4−), 9.50 eV for S on Sr (4−), 5.44 eV for interstitial S (2−), 5.70 eV for Sr on Se (2−), 8.64 eV for Se on Sr (3−, spin 1/2), 8.88 eV for S on Sr (3−, spin 1/2), 6.14 eV for interstitial Se (2−), 8.11 eV for Se on Sr (2−), 8.25 eV for S on Sr (2−), 4.70 eV for Sr on Se (−, spin 1/2), 5.16 eV for Sr on S (−, spin 1/2), 5.58 eV for the Sr vacancy (−, spin 1/2), 6.05 eV for interstitial S (−, spin 1/2), 6.39 eV for interstitial Se (−, spin 1/2), 9.72 eV for Se on Sr (−, spin 1/2) and 10.03 eV for S on Sr (−, spin 1/2). Where a defect costs more at a greater charge, by these energies it never takes that charge with the Fermi level in the gap. Around the Sr vacancy (2−), its 2 nearest Se (at first 3.07 Å away) move about 0.1 Å outwards, and its 4 nearest S (at first 3.09 Å away) move about 0.2 Å outwards.", "HSE06 often falls short in a gap this wide. DD-RSH-CAM, a hybrid whose exact exchange follows the crystal's screening in r²SCAN, puts the band edges 3.8 eV apart, by our DFT code and without spin–orbit coupling. With its edges in place of HSE06's, the same defects would give a p-type limit of −0.09 eV and an n-type limit of −1.12 eV. In our tests on four oxides and nitrides, published n-type limits lay within about 0.2 eV of DD-RSH-CAM's, and three p-type ones between the two hybrids'.", "S on Sr (4+), S on Sr (3+), Se on Sr (4+) and Se on Sr (3+) are left out, since each doesn't hold that charge here, and takes electrons from the valence band or from distant atoms. The S vacancy (2−), the S vacancy (−), the Se vacancy (2−), the Se vacancy (−), Sr on S (2−), Sr on Se (4−) and Sr on Se (3−) are left out, since each doesn't hold that charge here, and gives electrons to the conduction band or to distant atoms. Whether a defect holds a charge was tested only in PBEsol or r²SCAN, so a state that is left out might be held with the Fermi level between r²SCAN's band edge and HSE06's. Both limits lie beyond r²SCAN's own band edges, so such a state could pin the Fermi level sooner. A hole or an electron in a wide orbital that is made of a band's own states is taken to move with that band's edge from r²SCAN to HSE06. The formation energies above include that change, which is 0.33 eV for the Sr vacancy (−, spin 1/2), 0.37 eV for Sr on S (−, spin 1/2), 0.75 eV for Sr on Se (2−) and 0.37 eV for Sr on Se (−, spin 1/2). Far inside a band, a charge state that wasn't calculated can form first. So may one that the defect doesn't hold at the band's edge. Such a limit can therefore be too hopeful, by up to about 1 eV.", "Another form of this crystal is 4 meV per atom lower, so this one may be unstable to a distortion that this supercell can't hold."]}, "run_times": {"this_property": ["Our DFT code, r²SCAN single point, 2 runs (8 atoms): 12 s (36 k-points) and 19 s (144 k-points) on 4 vCPUs (Intel Xeon).", "Our DFT code, r²SCAN single point with band energies, 3 runs (8 atoms): from 10 s (36 k-points, bands at 8 k-points) to 16 s (36 k-points, bands at 40 k-points) on 4 vCPUs (Intel Xeon), summing to 39 s.", "Our DFT code, HSE06 single point (8 atoms, 36 k-points): 24 s on 16 vCPUs (Intel Xeon).", "Our DFT code, r²SCAN DFPT Γ-point phonons, permittivity and Born charges with their ground state (8 atoms, 72 k-points, further k-points of its own for the field's response): 55 s on 16 vCPUs (Intel Xeon).", "pydefect, finite-size charge corrections, 145 runs: 1 to 6 s each on 4 vCPUs, summing to 5.9 min.", "Our DFT code, r²SCAN DFPT permittivity and Born charges with their ground state (8 atoms, 72 k-points, further k-points of its own for the field's response): 9 s on 16 vCPUs (AMD EPYC).", "Our DFT code, RPA@r²SCAN dielectric matrix at one q-point with its ground state (8 atoms, 4 k-points, 988 empty bands, 150 eV screening cutoff): 29 s on 16 vCPUs (Intel Xeon).", "Our DFT code, DD-RSH-CAM single point (8 atoms, 36 k-points): 32 s on 16 vCPUs (Intel Xeon).", "Its runs, timed or not, include those on the perfect crystal, and any on an element, but not those behind its hull of competing phases."]}}